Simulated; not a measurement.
{"formula": "HfTiZn4", "space_group": "F-43m", "property": "optical response and colour of a metal", "method": {"name": "r²SCAN", "program": "dft", "known_error": "In our tests on 21 metals, its reflectance near 633 nm missed the measured one by 4 percentage points in the median, but by 19 to 28 in copper, TiN and AuAl₂, and in an earlier test by 38 in VN."}, "notes": ["The spectrum is that of independent particles, without local fields or spin–orbit coupling. The free electrons' damping isn't calculated, but taken as 0.1 eV. The transitions between bands are smeared by 0.1 eV, and their lifetimes, which would smooth peaks and dips, are left out.", "A reflectance is a flat surface's at normal incidence, and the colour is that of its mirror reflection in daylight. They and ε are means over polarisations. The film is free-standing and has that mean ε, and the sunlight is AM1.5G. The sphere is far smaller than the wavelength, and a value for a range is a mean over photon energy.", "These are the figures of the magnetic order that is given, and can change much with that order. The plasma energy and colour can be far off if the moments are false.", "The lowest plasmon is taken as the first energy at which ε₁ rises through zero with an ε₂ under 2, or under 5 if that zero is sharp. The strongest peak of energy loss can lie far higher. Over 8 eV ε₁ often grazes zero, so the plasmon can be many eV wide, and another zero could have counted. Its energy hasn't been tested against measurement.", "The remaining notes are on the crystal's structure and ground state.", "r²SCAN can give a metal moments that are too large, or that the real one lacks, and can choose the wrong order."], "structure": {"cell": {"a": 7.186}, "sites": [["Hf", "4a", 0, 0, 0], ["Ti", "4c", 0.25, 0.25, 0.25], ["Zn", "16e", 0.6249, 0.6249, 0.6249]], "relaxed_in": "r²SCAN", "starting_structure": "a calculated one from the Alexandria database"}, "values": {"unscreened_plasma_energy_of_free_electrons_eV": 3.85, "lowest_plasmon_eV": 14.61, "interband_onset_eV": null, "reflectance_percent": {"450 nm": 49, "550 nm": 53, "633 nm": 57, "650 nm": 58}, "permittivity_at_633_nm": {"ε1": -4.0, "ε2": 19}, "interband_ε2": {"0.5 eV": 78, "0.75 eV": 50, "1 eV": 35, "1.25 eV": 27, "1.5 eV": 28, "2 eV": 19, "3 eV": 12, "5 eV": 9.4}, "plasmonic_quality_−ε1/ε2_at_633_nm": 0.21, "colour_CIELAB": {"L*": 78, "a*": 3, "b*": 5, "C*": 6}, "sunlight_absorbed_by_an_opaque_piece_percent": 41, "daylight_through_a_10_nm_film_percent": 27, "absorption_of_a_small_sphere_in_water_um2_per_um3": {"400 to 700 nm": 17, "700 to 1350 nm": 4.9}, "mean_interband_ε2_from_800_to_2500_nm": 40}, "ground_state": {"method": "r²SCAN", "program": "dft", "energy_above_hull_meV_per_atom": 0, "magnetic_order": "ferromagnetic"}, "notes_on_the_results": {"notes": ["The mean ε₁ first rises through zero at 1.29 eV, but with an ε₂ of 27 that is too damped to count as a plasmon. The lowest zero that is sharp, or has little loss, is the plasmon at 14.61 eV.", "Up to 8 eV, the mean ε₂ of the transitions between bands has local peaks of 79 at 0.5 eV and 12 at 6.1 eV. It is already over 1 at 0.3 eV, the lowest energy that is looked at, so no onset is given. A clear window, in which it stays under 1 just above the plasmon, is looked for only where the plasmon lies under 5 eV.", "The absorption of a small sphere of it in water has no strong, clear peak between 0.5 and 5 eV, but rises to 46 μm² per μm³ by 5 eV. The sphere's plasmon needs ε₁ near −3.5 and a small ε₂."]}, "run_times": {"this_property": ["r²SCAN single point with independent-particle optics (6 atoms, 1,024 k-points, 84 bands, k·p interpolation between the k-points, spin-polarised): 59 s on 4 vCPUs (AMD EPYC)."]}}